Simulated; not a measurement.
{"formula": "La6GeSe3S2", "space_group": "C2/m", "property": "orbital make-up of the electronic states", "method": {"name": "r²SCAN+rVV10, with Löwdin's projections of the states", "program": "our DFT code", "known_error": "In our tests on 61 crystals, our DFT code and VASP agreed within 0.05 eV on a centre and 1 point on a share nine times in ten, but another choice of orbitals often changes a share by 10 to 60% of itself, and typically moves a centre by 0.1 eV, or by 0.3 for an early metal's d and 0.7 for a metal's p."}, "notes": ["Our DFT code projects the states on free atoms' orbitals, made orthogonal by Löwdin's method, and our own script averages over energy, so counts and shares are approximate.", "A shell's centre is the mean energy of the middle 80% of its filled states, over all its element's atoms, and its marks are the means around their 10% and 90% points. Its count includes its share of the bonds, so a formally empty shell has one too.", "Energies are from the Fermi level, and states are counted down to −12 eV, or −17 for La 5d, Ge 4s, Ge 4p, Se 4p and S 3p. A shell may have gaps between its marks, so its centre is a mean and needn't be a level. Weight in a distant band can pull a mark far out, and the centre too.", "Densities of states are of both spins, and are converged to about 5%, except beside narrow peaks and in dips. Those at the Fermi level are averaged over about 0.1 eV, so beside a steep edge they take in its tail.", "The rest of the states lies in shells that aren't named, such as most elements' outer s, or in no orbital, as between the atoms. Most metals' empty p shells aren't projected on, so their neighbours' counts and shares take in part of that weight.", "The d shell of La is wide enough to take in part of the neighbours' states, so its weight in the filled states and at the Fermi level can be too high.", "The f shell of La is empty in the free atom, so its count is mixed in from other states, and its weight in the filled states and at the Fermi level depends much on the projection.", "These states are calculated without spin–orbit coupling, which would split Se 4p."], "structure": {"cell": {"a": 18.686, "b": 4.274, "c": 8.559, "beta": 103.81}, "sites": [["La", "4i", 0.1644, 0, 0.0914], ["La", "4i", 0.1701, 0, 0.5749], ["La", "4i", 0.4968, 0, 0.7541], ["Ge", "2a", 0, 0, 0], ["Se", "2c", 0, 0, 0.5], ["Se", "4i", 0.3336, 0, 0.1684], ["S", "4i", 0.3324, 0, 0.6654]], "relaxed_in": "r²SCAN+rVV10", "starting_structure": "a calculated one from the Alexandria database"}, "values": {"filled_shells": {"La 5d": {"electrons_per_atom": 2.0, "centre_eV": null, "lower_mark_eV": null, "upper_mark_eV": -0.4}, "La 4f": {"electrons_per_atom": 0.2, "centre_eV": -2.27, "lower_mark_eV": -4.7, "upper_mark_eV": -0.2}, "Ge 4s": {"electrons_per_atom": 1.3, "centre_eV": -7.76, "lower_mark_eV": -7.9, "upper_mark_eV": -7.0}, "Ge 4p": {"electrons_per_atom": 3.0, "centre_eV": -1.5, "lower_mark_eV": -2.1, "upper_mark_eV": -1.0}, "Se 4p": {"electrons_per_atom": 4.5, "centre_eV": -4.19, "lower_mark_eV": -5.0, "upper_mark_eV": -3.7}, "S 3p": {"electrons_per_atom": 4.5, "centre_eV": -4.63, "lower_mark_eV": -5.3, "upper_mark_eV": -3.8}}, "states_at_the_fermi_level_per_eV_per_atom": 0.41, "mean_states_per_eV_per_atom_in_ranges_from_the_fermi_level": {"−1.5 to 0 eV": 0.36, "−0.3 to 0 eV": 0.4, "0 to 0.3 eV": 0.49, "0 to 1.5 eV": 0.96}, "shares_at_the_fermi_level_percent": {"La 5d": 72, "La 4f": 15, "Se 4p": 4, "Ge 4p": 3, "S 3p": 2, "the rest": 5}, "states_at_the_fermi_level_per_eV_per_atom_of_its_element": {"La 5d": 0.59, "La 4f": 0.12, "Ge 4s": 0.002, "Ge 4p": 0.13, "Se 4p": 0.059, "S 3p": 0.042}}, "ground_state": {"method": "r²SCAN+rVV10", "program": "our DFT code", "energy_above_hull_meV_per_atom": 20, "magnetic_order": "none"}, "notes_on_the_results": {"notes": ["Part of La 5d lies far down, among the s bands, which pull its lower mark down to −8.8 eV, and can pull its centre too, which comes out at −3.08 eV, so neither is given as a value.", "Within 1.5 eV of the Fermi level the density of states, per eV and atom and averaged over about 0.1 eV, is highest (3.41) at the upper end of that range. Within 1.5 eV of the Fermi level it is lowest (0.19) at −1.00 eV."]}, "run_times": {"this_property": ["Our DFT code, r²SCAN+rVV10 single point with density of states (12 atoms, 405 k-points, 2,048-point k-mesh for the density of states): 99 s on 16 vCPUs (AMD EPYC)."]}}